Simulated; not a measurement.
{"formula": "BiCu3Se4", "space_group": "I-42m", "property": "surface energy and work function", "of": {"face": "(0 0 1)", "termination": "half a plane of Cu, with 2 Se at 1.27 Å beneath it as cut"}, "method": {"name": "r²SCAN on a slab", "program": "dft", "known_error": "In our r²SCAN tests, work functions were 0.2 eV too low on average and up to 0.7 (37 faces of 16 crystals), and five elements' mean surface energies within 21% of measurement; compounds' are untested."}, "notes": ["The surface stress is rough: in our test on one face of a metal, it went from 0.8 to 1.9 N/m with the mesh and the thickness.", "The cut leaves half of one plane on each side, and a face that ends in a whole plane can have very different values.", "The cut breaks 12.2 Cu–Se (2.40 Å) bonds per nm², for the two new faces together.", "The slab is bare and stoichiometric. A learned potential (PET-OMat) chose its cut and starting positions, from which r²SCAN relaxed it. A reconstruction may have been missed, and no other thickness was tried.", "The values leave out spin–orbit coupling."], "caution": "Some of these results are doubtful; see the notes after them.", "values": {"surface_energy_J_per_m2": 0.4, "work_function_eV": 5.47, "tensile_surface_stress_averaged_over_directions_N_per_m": 0.1, "outer_atoms_move_out_from_slab_middle_A": {"Cu": -1.24}}, "structure": {"cell": {"a": 5.735, "c": 11.369}, "sites": [["Bi", "2a", 0, 0, 0], ["Cu", "2b", 0, 0, 0.5], ["Cu", "4d", 0, 0.5, 0.25], ["Se", "8i", 0.2219, 0.2219, 0.3616]], "relaxed_in": "r²SCAN", "starting_structure": "a calculated one from the Alexandria database", "slab": {"atoms": 24, "thickness_A": 17.1, "surface_cell": {"a": 5.73, "b": 5.73, "gamma": 90.0}}}, "ground_state": {"method": "r²SCAN", "program": "dft", "energy_above_hull_meV_per_atom": 38, "magnetic_order": "none"}, "notes_on_the_results": {"notes": ["Relaxing moves Cu atoms by up to 1.2 Å, so the values are of a face that has rearranged, and may no longer end as it was cut.", "The remaining notes are on the crystal's structure and ground state.", "An estimate puts this formula's other structure higher. It rests on a stored DFT result in the DFT code's r²SCAN+rVV10, shifted by a fit to the scale of the DFT code's r²SCAN. Only the shift depends on a structure that a learned potential relaxed."]}, "run_times": {"this_property": ["The learned potential PET-OMat, first guess at the structure, which DFT may not use (8 atoms): 10 s on 4 vCPUs (Intel Xeon).", "The learned potential PET-OMat, screening and relaxations of candidate slabs, 3 runs (at most 112 atoms): from 68 s (1 face) to 4.3 min (12 faces) on 16 vCPUs, summing to 7.8 min.", "r²SCAN relaxation in a fixed cell, 3 runs (cell with vacuum): from 67 s (24 atoms, 49 k-points, 5 steps) to 4.0 min (48 atoms, 18 k-points, 11 steps) on 16 vCPUs, summing to 8.7 min.", "r²SCAN relaxation in a fixed cell (24 atoms, 36 k-points, cell with vacuum, 7 steps): 8.7 min on 4 vCPUs (Intel Xeon Platinum 8175M).", "r²SCAN single point, 5 runs: from 45 s (8 atoms, 1,024 k-points) to 24 min (48 atoms, 40 k-points, cell with vacuum) on 4 vCPUs, summing to 38 min.", "r²SCAN single point, 3 runs: from 83 s (24 atoms, 100 k-points, cell with vacuum) to 3.4 min (16 atoms, 640 k-points) on 16 vCPUs, summing to 6.7 min.", "Together these used 9.3 vCPU-hours.", "These runs were for 4 cuts of its faces together."]}}